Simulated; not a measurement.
{"formula": "Li2Sr6Cr2ON8", "space_group": "P-1", "property": "band gap", "method": {"name": "HSE06, without phonons or spin–orbit coupling, but for the values that name the coupling", "program": "dft", "known_error": "We have no test on chromates, and in our tests on 35 oxides of other early transition metals with wide gaps, HSE06 lay 1.0 eV above the measured edge of absorption on average."}, "notes": ["The chromate ion also absorbs light below this gap, by an excitation within the ion, so the gap is no edge of absorption.", "HSE06's band edges were sought on its k-mesh, at points where the ground state's bands lie at or near their edges, and where its own levels pointed to a narrower gap. So a place that symmetry doesn't fix is usually taken from those bands, and is only rough.", "Coordinates of k are in the reciprocal axes of the conventional cell."], "structure": {"cell": {"a": 6.146, "b": 6.823, "c": 7.523, "alpha": 82.3, "beta": 75.16, "gamma": 70.02}, "sites": [["Li", "2i", 0.2746, 0.9906, 0.0912], ["Sr", "2i", 0.2008, 0.6886, 0.4665], ["Sr", "2i", 0.206, 0.6357, 0.929], ["Sr", "2i", 0.299, 0.1197, 0.6986], ["Cr", "2i", 0.2878, 0.2875, 0.2505], ["O", "1a", 0, 0, 0], ["N", "2i", 0.0348, 0.5096, 0.2656], ["N", "2i", 0.214, 0.0696, 0.3562], ["N", "2i", 0.4217, 0.2444, 0.0208], ["N", "2i", 0.4859, 0.3191, 0.3647]], "relaxed_in": "r²SCAN", "starting_structure": "a measured one from the Crystallography Open Database"}, "values": {"band_gap_eV": 2.76, "gap_type": "indirect", "valence_top_at": "zone-boundary point k = (0.5, 0.5, 0)", "conduction_bottom_at": "near k = (0.35, 0.41, −0.02)", "least_direct_gap_eV": 2.8, "least_direct_gap_at": "near k = (0.4, 0.41, 0.03)", "band_gap_with_spin_orbit_eV": 2.76}, "ground_state": {"method": "r²SCAN", "program": "dft", "energy_above_hull_meV_per_atom": 0, "band_gap_eV": 2.01, "magnetic_order": "none"}, "notes_on_the_results": {"notes": ["At their nearest, the two edges' k-points lie 0.16 Å⁻¹ apart.", "Spin–orbit coupling doesn't change the gap in r²SCAN on this structure, and so is taken not to change HSE06's."]}, "run_times": {"this_property": ["HSE06 single point with band energies (19 atoms, 36 k-points, bands at 9 k-points): 33 s on 16 vCPUs (AMD EPYC).", "r²SCAN+SOC single point with band energies (19 atoms, 36 k-points, with a search for the band edges over many further k-points): 21 s on 16 vCPUs (AMD EPYC).", "Together these used 14 vCPU-minutes.", "Of these, the runs added for a study of the band edges with spin–orbit coupling (methods run: r²SCAN+SOC) used 5.6 vCPU-minutes.", "A calculation may also rest on runs that weren't added for it."]}}